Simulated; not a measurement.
{"formula": "Bi4(P2Se6)3", "space_group": "P-1", "property": "point defect", "of": {"defect": "S on Se's site", "site": ["Se", "2i", 0.1725, 0.7771, 0.3009]}, "method": {"name": "HSE06 supercell at one k-point, with the atoms held where r²SCAN+rVV10 left them after a search in PBEsol, and corrected for its size", "program": "VASP 6.6.1, with our DFT code for the band gap and the permittivities, and pydefect 0.10.1 for the correction", "known_error": "This sort of defect wasn't checked systematically, but donors' levels deeper than 0.1 eV were 0.3 eV from measured ones on average, and anion vacancies' 0.5 eV; it binds localised holes less deeply than our study in r²SCAN, by up to 2 eV in the widest gaps."}, "notes": ["An electron that might trap itself beside it wasn't sought. Only the nearest neighbours are listed, so longer bonds may be left out.", "The remaining notes are on the crystal's structure and ground state.", "Without spin–orbit coupling, the gap in r²SCAN+rVV10 of a compound of Pb, Bi or Po can be far wider than the real one, as it is in PbTe and Bi₂Te₃.", "With spin–orbit coupling a gap in r²SCAN+rVV10 is usually too narrow, so it needn't be nearer the real one than the gap without."], "caution": "Some of these results are doubtful; see the notes after them.", "values": {"host_band_gap_eV": 2.04, "stable_charges": [0], "transition_levels": []}, "structure": {"cell": {"a": 6.796, "b": 12.261, "c": 17.899, "alpha": 93.81, "beta": 90.43, "gamma": 91.58}, "sites": [["Bi", "2i", 0.0211, 0.1001, 0.1128], ["Bi", "2i", 0.0664, 0.4673, 0.8108], ["Bi", "2i", 0.4317, 0.9721, 0.3103], ["Bi", "2i", 0.4704, 0.6053, 0.6158], ["P", "2i", 0.0525, 0.1647, 0.7716], ["P", "2i", 0.0611, 0.4894, 0.4423], ["P", "2i", 0.0732, 0.8248, 0.113], ["P", "2i", 0.4278, 0.4131, 0.1512], ["P", "2i", 0.4308, 0.0792, 0.4872], ["P", "2i", 0.4523, 0.7468, 0.8197], ["Se", "2i", 0.1168, 0.9888, 0.7494], ["Se", "2i", 0.1203, 0.3179, 0.4193], ["Se", "2i", 0.1432, 0.6553, 0.0835], ["Se", "2i", 0.155, 0.3782, 0.0861], ["Se", "2i", 0.1593, 0.4362, 0.6271], ["Se", "2i", 0.1725, 0.7771, 0.3009], ["Se", "2i", 0.1651, 0.0294, 0.4216], ["Se", "2i", 0.1677, 0.1043, 0.9519], ["Se", "2i", 0.1986, 0.7008, 0.7463], ["Se", "2i", 0.3009, 0.1887, 0.244], ["Se", "2i", 0.3144, 0.2706, 0.779], ["Se", "2i", 0.3273, 0.9396, 0.114], ["Se", "2i", 0.3344, 0.5949, 0.446], ["Se", "2i", 0.3514, 0.8501, 0.5869], ["Se", "2i", 0.3552, 0.5102, 0.9203], ["Se", "2i", 0.3643, 0.1668, 0.5938], ["Se", "2i", 0.3753, 0.5095, 0.258], ["Se", "2i", 0.3886, 0.8322, 0.9267]], "relaxed_in": "r²SCAN+rVV10", "starting_structure": "a measured one from the Crystallography Open Database"}, "ground_state": {"method": "r²SCAN+rVV10", "program": "our DFT code", "energy_above_hull_meV_per_atom": 0, "magnetic_order": "none"}, "notes_on_the_results": {"notes": ["Charges from +2 to −2 were calculated, in a supercell of 112 atoms whose images lie 13.6 Å apart. There, at one mean-value k-point, away from Γ, VASP relaxed 16 defect structures with PBEsol, and then, with r²SCAN+rVV10, the best at each charge that the defect held. A relaxation stops, often at its first step in the second functional, once it is predicted to gain under 4 meV more in the first or 8 meV in the second, and that gain is counted. One that runs out of steps may have up to 50 meV left. The size correction (after Kumagai and Oba) uses a static permittivity of 22 to 40 by axis. Of three sites it is on the one that is lowest at a charge of 0, by 0.01 and 0.04 eV in PBEsol. Its other charges were started only there, and on another site its levels may differ. Of the 18 sites that Se has, only three were calculated.", "VASP then ran HSE06 on two of the defect's structures and on the perfect cell, with the atoms held. Those are the states that were stable in r²SCAN or might become so, and the hybrid hasn't tested any other charge. The valence-band top is the perfect cell's highest level, moved by r²SCAN's step from its k-point to the true top, and the gap of 2.0 eV is HSE06's by our DFT code. These values leave out spin–orbit coupling, which narrows the ground state's gap by 0.39 eV.", "The defect is neutral at every Fermi level, with no level found in the gap. No positive state was found to be stable in the gap (though the crossing (+1/0) lies only 0.08 eV inside the valence band). No negative state was found to be stable in the gap.", "Counting from the valence-band top, the study from r²SCAN+rVV10's energies, in the same gap, has (+1/0) at 0.07 eV. That study's energy at a charge of +1 isn't plain r²SCAN's, whose self-interaction tends to spread a carrier. The trapped hole's energy is taken from its orbital, as calculated in the same structure without that carrier.", "At a charge of 0, it has 1 P at 2.00 Å, where Se had 1 P at 2.16 Å.", "Another form of this crystal is 1 meV per atom lower, so this one may be unstable to a distortion that this supercell can't hold.", "The remaining notes are on the crystal's structure and ground state.", "The ground state's band edges weren't searched for again with spin–orbit coupling, so its gap with that may be too wide."]}, "run_times": {"this_property": ["Our DFT code, r²SCAN single point, 2 runs (56 atoms): 22 s (6 k-points) and 65 s (30 k-points) on 16 vCPUs (AMD EPYC).", "Our DFT code, r²SCAN single point with band energies, 4 runs (56 atoms): from 45 s (18 k-points, bands at 4 k-points) to 2.5 min (6 k-points, bands at 70 k-points) on 16 vCPUs (AMD EPYC), summing to 6.3 min.", "Our DFT code, HSE06 single point with band energies (56 atoms, 4 k-points, bands at 3 k-points): 31 min on 32 vCPUs (AMD EPYC).", "Our DFT code, r²SCAN DFPT Γ-point phonons, permittivity and Born charges with their ground state (56 atoms, 12 k-points, further k-points of its own for the field's response): 33 min on 16 vCPUs (AMD EPYC).", "pydefect, finite-size charge corrections, 22 runs: 2 to 9 s each on 4 vCPUs, summing to 70 s.", "Its runs, timed or not, include those on the perfect crystal, and the semilocal search for the defect's structures."]}}